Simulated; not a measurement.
{"formula": "MgCd4Te5", "space_group": "I-4m2", "property": "point defect", "of": {"defect": "In on Cd's site", "site": ["Cd", "4e", 0, 0, 0.1997]}, "method": {"name": "HSE06 supercell at one k-point, with the atoms held where r²SCAN+rVV10 left them after a search in PBEsol, and corrected for its size", "program": "VASP 6.6.1, with our DFT code for the band gap and the permittivities, and pydefect 0.10.1 for the correction", "known_error": "Twenty donors' levels were 0.13 eV from measured ones on average, but the eight deeper than 0.1 eV were 0.3 off and the worst 1.2."}, "notes": ["Charges from +1 to −1 were calculated, in a supercell of 50 atoms whose images lie 10.3 Å apart. There, at one mean-value k-point, away from Γ, VASP relaxed twelve defect structures with PBEsol, and then, with r²SCAN+rVV10, the best at each charge that the defect held. A relaxation stops, often at its first step in the second functional, once it is predicted to gain under 4 meV more in the first or 8 meV in the second, and that gain is counted. One that runs out of steps may have up to 50 meV left. The size correction (after Kumagai and Oba) uses a static permittivity of 9.6 to 9.7 by axis. Of two sites it is on the one that is lowest at a charge of +1, by 0.03 eV in PBEsol. Its other charges were started only there, and on another site its levels may differ.", "Only the nearest neighbours are listed, so longer bonds may be left out.", "A shallow level's depth isn't the hybrid's own, since the model takes its mass and permittivity from the study in r²SCAN.", "The remaining notes are on the crystal's structure and ground state.", "The gap in r²SCAN+rVV10 is typically 20 to 30% too narrow, by our tests.", "With spin–orbit coupling a gap in r²SCAN+rVV10 is usually too narrow, so it needn't be nearer the real one than the gap without."], "values": {"host_band_gap_eV": 1.86, "stable_charges": [1, 0], "further_charges_may_be_stable": true, "transition_levels": [{"charges": "+1/0", "above_valence_band_eV": 1.84, "below_conduction_band_eV": 0.02, "kind": "shallow donor"}]}, "structure": {"cell": {"a": 4.602, "c": 32.477}, "sites": [["Mg", "2a", 0, 0, 0], ["Cd", "4e", 0, 0, 0.1997], ["Cd", "4e", 0, 0, 0.4009], ["Te", "2c", 0, 0.5, 0.25], ["Te", "4f", 0, 0.5, 0.0484], ["Te", "4f", 0, 0.5, 0.6494]], "relaxed_in": "r²SCAN+rVV10", "starting_structure": "a calculated one, made by putting other elements into a structure from the Materials Project or the Crystallography Open Database and relaxing it with the learned potential PET-OMat"}, "ground_state": {"method": "r²SCAN+rVV10", "program": "our DFT code", "energy_above_hull_meV_per_atom": 1, "magnetic_order": "none"}, "notes_on_the_results": {"notes": ["VASP then ran HSE06 on four of the defect's structures and on the perfect cell, with the atoms held. Those are the states that were stable in r²SCAN or might become so, and the hybrid hasn't tested any other charge. The valence-band top is the perfect cell's highest level, moved by r²SCAN's step from its k-point to the true top, and the gap of 1.9 eV is HSE06's by our DFT code. These values leave out spin–orbit coupling, which narrows the ground state's gap by 0.25 eV.", "As the Fermi level rises through the gap, the defect's charge goes from +1 to 0. (+1/0) is shallow: no deeper state of its electron was found, and a hydrogen-like model with a calculated band mass of 0.13 free-electron masses binds it by roughly 0.019 eV. No negative state was found to be stable in the gap (but no starting structure put a second electron into the first one's distortion).", "Counting from the valence-band top, the study from r²SCAN+rVV10's energies, in the same gap, has (+1/0) at 1.78 eV. That study's energy at a charge of 0 isn't plain r²SCAN's, whose self-interaction tends to spread a carrier. The trapped electron's energy is taken from its orbital, as calculated in the same structure without that carrier. Not all of that study's levels are settled.", "At a charge of +1, it has 4 Te at 2.83 Å, where Cd had 4 Te at 2.82 Å."]}, "run_times": {"this_property": ["Our DFT code, r²SCAN single point, 2 runs (10 atoms): 7 s (25 k-points) and 15 s (128 k-points) on 4 vCPUs (Intel Xeon Platinum 8488C).", "Our DFT code, r²SCAN single point with band energies, 3 runs (10 atoms): from 10 s (25 k-points, bands at 3 k-points) to 24 s (25 k-points, bands at 49 k-points) on 4 vCPUs, summing to 45 s.", "Our DFT code, HSE06 single point (10 atoms, 25 k-points): 37 s on 16 vCPUs (AMD EPYC).", "Our DFT code, r²SCAN DFPT Γ-point phonons, permittivity and Born charges with their ground state (10 atoms, 49 k-points, 200-point k-mesh for the density and further k-points of its own for the field's response): 3.2 min on 4 vCPUs (AMD EPYC 9R45).", "pydefect, finite-size charge corrections, 19 runs: 2 to 5 s each on 4 vCPUs, summing to 52 s.", "Its runs, timed or not, include those on the perfect crystal, and the semilocal search for the defect's structures."]}}